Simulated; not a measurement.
{"formula": "BiCuS2", "space_group": "Pnma", "property": "band gap", "method": {"name": "HSE06, without phonons or spin–orbit coupling, but for the values that name the coupling", "program": "dft", "known_error": "In our tests on 56 compounds of Tl, Pb or Bi, HSE06 without spin–orbit coupling missed the measured gap by 0.5 eV on average, and was usually too wide."}, "notes": ["HSE06's band edges were sought on its k-mesh, at points where the ground state's bands lie at or near their edges, and where its own levels pointed to a narrower gap. So a place that symmetry doesn't fix is usually taken from those bands, and is only rough.", "The change that spin–orbit coupling makes to the gap is from HSE06 made self-consistent with it.", "In our tests on 16 gaps under 4 eV, HSE06 with the coupling was 0.2 eV narrower than measured on average, and it can be 1 eV narrower in an ionic crystal.", "Coordinates of k are in the reciprocal axes of the conventional cell.", "The remaining notes are on the crystal's structure and ground state.", "The ground state's two gaps alone don't show whether spin–orbit coupling has inverted the bands."], "structure": {"cell": {"a": 6.18, "b": 3.891, "c": 14.362}, "sites": [["Bi", "4c", 0.2323, 0.25, 0.0623], ["Cu", "4c", 0.2443, 0.25, 0.8285], ["S", "4c", 0.1389, 0.25, 0.4011], ["S", "4c", 0.377, 0.25, 0.6804]], "relaxed_in": "r²SCAN+rVV10", "starting_structure": "a measured one from the Crystallography Open Database"}, "values": {"band_gap_eV": 1.3, "gap_type": "indirect", "valence_top_at": "zone-boundary point k = (0, 0, 0.5)", "conduction_bottom_at": "near k = (0.5, 0.43, 0.5)", "least_direct_gap_eV": 1.48, "least_direct_gap_at": "near k = (0.27, 0, 0)", "band_gap_with_spin_orbit_eV": 1.06, "least_direct_gap_with_spin_orbit_eV": 1.21}, "measured": ["Measured: band gap 1.65 eV (approximate value).", "Measured: band gap 1.65 eV."], "ground_state": {"method": "r²SCAN+rVV10", "program": "dft", "energy_above_hull_meV_per_atom": 0, "band_gap_eV": 0.72, "band_gap_with_spin_orbit_eV": 0.55, "magnetic_order": "none"}, "run_times": {"this_property": ["HSE06 single point with band energies (16 atoms, 64 k-points, bands at 5 k-points): 33 s on 32 vCPUs (AMD EPYC).", "HSE06 single point with band energies, 2 runs (16 atoms, bands at 5 k-points): 25 s (18 k-points) and 28 s (30 k-points) on 16 vCPUs (AMD EPYC).", "HSE06+SOC single point with band energies, 2 runs (16 atoms, 30 k-points): 4.6 min (bands at 1 k-point) and 5.0 min (bands at 4 k-points) on 16 vCPUs (AMD EPYC).", "Together these used 3.1 vCPU-hours."]}}